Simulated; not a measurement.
{"material": "amorphous SiO₂/largely crystalline HfO₂ with an oxide layer of 75% Ta and 25% Ca", "family": "dipole layers between amorphous silica and largely crystalline hafnia", "design": {"dopant": "Ca", "codopant": "Ta", "share": 75}, "added_cations_1e14_per_cm2": {"Ca": 1.81, "Ta": 5.44}, "method": "Learned potentials made this structure. NEP89 quenched the two films, and PET-MAD relaxed them, and then, with every mass set to 25 u, melted the middle of the stack at 5000 K, held it at 3200 K for 4.5 ps, cooled it to 1400 K in 9 ps and then to 100 K, and relaxed it. r²SCAN at 500 eV (PAW, Γ point, dipole correction) then relaxed it for up to 12 steps, towards 0.12 eV/Å. Atoms tagged 0 stayed where the potentials put them, and those tagged 2 moved as one body. The undoped stacks' and crystalline oxides' values were calculated beforehand in the DFT code, with the same PAW files. A threshold shift is the vacuum step of a blank, which is the same stack with a layer of HfO₂, less this stack's.", "check_against_measurements": "This method missed its check: for six elements, differences between mean shifts were 0.32 V off, where 0.25 was allowed and predicting no change gives 0.44. That supports a large change's direction, and not its size. The other quantities are unchecked. No measured shift was compared for Ca.", "limits": "There is no silicon channel, gate metal or fixed charge, and the layer was put at the interface by hand. The potentials have no explicit long-range electrostatics. PET-MAD's energies favour large dipoles more than r²SCAN's do, so it probably exaggerates differences between layers. The slab's free faces can set its gap. The melt's height is fixed by an assumed volume for each oxide, which the added thickness mostly repeats.", "note": "This is one small glass. Its step scatters from glass to glass by 0.6 to 1.2 V, depending on the layer, so only the mean of many is a prediction. A state's shares are as the DFT code divides it among the atoms, and another division would give other shares.", "zero_of_the_shifts": "The blank only adds HfO₂ to HfO₂, which should shift nothing, yet its vacuum step lies 0.26 ± 0.05 V from that of the stack with no layer, for an unknown cause. So the zero of these shifts is unsure by about that much, and those from the blank were mostly more negative than the measured ones.", "threshold_shift_of_all_cells_V": {"mean": -0.268, "standard_error": 0.07, "cells": 128, "mean_from_the_stack_with_no_layer": -0.003}, "r2SCAN": {"vacuum_step_hafnia_less_silica_eV": -0.634, "slab_gap_eV": 3.828, "highest_filled_state_shares": {"O": 0.95, "Si": 0.0, "Hf": 0.05, "Ta": 0.0, "Ca": 0.0}, "lowest_empty_state_shares": {"O": 0.35, "Si": 0.01, "Hf": 0.09, "Ta": 0.55, "Ca": 0.0}, "threshold_shift_V": -0.656, "largest_force_left_eV_per_angstrom": 0.113, "dopants": {"Ca": {"effective_coordination_number": 4.97, "oxygen_bond_angstrom": 2.362, "share_of_its_oxygens_on_Si": 0.0, "share_of_its_oxygens_on_Hf": 0.6}, "Ta": {"effective_coordination_number": 4.85, "oxygen_bond_angstrom": 1.927, "share_of_its_oxygens_on_Si": 0.17, "share_of_its_oxygens_on_Hf": 0.66}}, "Si_O_Si_bridges": 45, "oxygens_on_one_Si": 6, "O_O_bonds": 0}, "structure_from_the_learned_potentials": {"cell_angstrom": [10.5, 10.5, 30.0], "elements": "O Si O Si O O O Si Si Si Si O O O O O O O Si O O O O O O O O Si Si O O O Si Si Si Si O O O O O Si O Si Si O O Si O O O Si Si Si O O Si O O O O O O O O O O Si Si O O Si O O O Hf Hf O O O O Hf Hf O O Hf O O O Hf Hf O Hf O O O O O O Hf Hf Hf O Hf Hf O O O O O O O O O Hf Hf Hf O O O O Hf Hf O O O Hf O O Hf O Hf Hf O Hf O O O O Hf O O O O Ta O Ta O O O O O Ta O O O O Ta Ca Ca O Ta O Ta O O O O O", "tags": "0001110010001000011100110010001011000011000011100001111111001111101111101221112211222212211111211122221112111111111222212222221111212121221222221111111111111111111111111", "positions_angstrom": [[5.39, 8.342, 6.029], [2.246, 3.444, 6.113], [2.34, 6.485, 8.097], [0.716, 8.731, 11.331], [8.984, 5.445, 10.749], [6.487, 0.698, 14.682], [1.194, 2.421, 5.396], [0.856, 8.887, 6.612], [7.883, 4.39, 10.261], [4.861, 2.137, 6.728], [2.404, 6.354, 6.468], [0.125, 1.775, 7.721], [9.914, 8.931, 10.383], [1.341, 10.381, 6.174], [5.27, 7.155, 8.345], [6.27, 3.005, 6.74], [5.158, 4.375, 8.588], [4.22, 3.033, 10.794], [0.389, 0.608, 13.245], [3.636, 7.955, 12.899], [3.773, 2.955, 5.821], [7.704, 4.504, 8.624], [4.239, 2.452, 16.278], [5.91, 6.75, 12.737], [3.962, 6.274, 6.099], [1.108, 8.76, 8.209], [2.037, 8.308, 10.434], [6.443, 4.4, 7.592], [5.823, 9.786, 6.643], [7.312, 9.922, 6.054], [8.079, 0.214, 10.604], [1.628, 7.661, 5.873], [6.16, 5.122, 12.717], [7.463, 1.672, 10.813], [0.986, 2.712, 8.701], [5.941, 8.342, 9.2], [6.418, 5.698, 6.6], [5.719, 9.681, 8.272], [1.01, 10.068, 12.141], [0.654, 7.532, 12.475], [4.353, 1.982, 8.279], [0.433, 1.247, 6.217], [5.031, 0.62, 6.169], [8.786, 10.09, 6.607], [4.061, 2.946, 12.407], [5.191, 8.282, 10.644], [5.696, 9.569, 12.813], [1.553, 7.498, 9.111], [9.752, 8.802, 6.344], [9.444, 0.815, 5.755], [1.853, 4.984, 5.778], [1.22, 2.885, 11.648], [0.015, 5.123, 10.378], [5.144, 8.126, 12.267], [9.472, 0.031, 13.812], [2.49, 2.944, 12.646], [5.851, 0.646, 13.204], [6.363, 2.121, 9.716], [0.121, 3.906, 9.348], [8.699, 10.322, 8.222], [7.544, 8.307, 9.488], [6.574, 4.727, 11.178], [6.68, 3.456, 16.604], [0.466, 6.504, 9.73], [1.548, 2.174, 10.166], [2.088, 3.343, 7.712], [0.842, 4.483, 11.607], [8.608, 9.539, 9.645], [4.988, 2.931, 9.404], [8.468, 2.928, 10.718], [6.826, 1.548, 12.281], [5.295, 6.881, 6.743], [4.072, 8.252, 19.314], [7.742, 0.592, 24.6], [7.414, 9.342, 22.787], [9.968, 5.723, 20.376], [7.563, 4.396, 18.401], [3.164, 5.808, 20.139], [10.183, 0.597, 24.549], [4.885, 9.349, 22.591], [7.159, 4.597, 13.881], [10.221, 1.894, 17.186], [1.051, 4.092, 23.076], [2.491, 4.091, 24.602], [4.932, 7.597, 24.549], [8.888, 5.842, 24.176], [8.521, 6.31, 19.083], [7.742, 4.092, 24.604], [2.164, 2.342, 22.788], [10.251, 2.404, 20.418], [6.195, 9.37, 19.924], [0.898, 2.881, 18.783], [5.815, 1.566, 17.227], [6.372, 0.574, 21.037], [2.492, 0.591, 24.602], [9.594, 1.036, 19.125], [8.194, 9.2, 19.817], [9.237, 3.734, 17.342], [7.414, 2.344, 22.789], [3.636, 5.842, 24.177], [3.637, 9.341, 24.176], [6.301, 4.094, 23.077], [1.646, 0.36, 17.269], [5.169, 5.905, 20.396], [10.034, 9.655, 20.348], [2.164, 9.342, 22.788], [3.557, 2.956, 19.85], [0.771, 9.05, 18.916], [9.996, 7.732, 17.006], [9.759, 4.933, 14.903], [8.899, 3.956, 20.118], [5.987, 4.136, 20.964], [1.6, 0.769, 14.289], [7.677, 5.721, 16.581], [5.335, 2.187, 20.382], [1.051, 0.592, 23.076], [8.888, 2.343, 24.177], [10.183, 4.098, 24.546], [10.137, 2.35, 22.592], [6.164, 7.564, 20.921], [7.742, 7.592, 24.601], [1.052, 7.593, 23.074], [8.887, 9.342, 24.176], [2.492, 7.591, 24.6], [10.136, 9.352, 22.59], [10.135, 5.851, 22.591], [2.13, 7.495, 19.394], [4.236, 10.198, 16.399], [0.716, 0.659, 21.024], [8.015, 7.488, 17.311], [2.164, 5.841, 22.787], [2.638, 1.343, 15.857], [6.301, 7.592, 23.076], [5.136, 0.552, 18.911], [6.301, 0.592, 23.075], [7.868, 8.744, 15.656], [7.414, 5.842, 22.79], [10.183, 7.598, 24.547], [0.908, 4.172, 20.936], [3.637, 2.342, 24.178], [4.886, 2.348, 22.593], [4.932, 4.096, 24.549], [4.933, 0.594, 24.548], [4.885, 5.851, 22.592], [0.795, 9.108, 16.895], [1.463, 8.688, 15.111], [2.032, 7.497, 13.79], [2.433, 7.963, 17.407], [4.483, 1.528, 13.123], [4.726, 7.219, 16.116], [0.627, 7.593, 20.898], [6.542, 2.665, 18.89], [8.307, 4.011, 15.378], [8.941, 2.174, 15.378], [0.119, 1.994, 12.425], [0.892, 5.845, 18.914], [6.289, 8.54, 17.987], [4.422, 8.549, 17.272], [4.826, 4.871, 16.372], [0.873, 5.06, 16.37], [2.87, 4.658, 17.589], [8.224, 0.032, 15.342], [9.91, 10.408, 16.446], [2.289, 4.165, 19.238], [4.772, 4.275, 13.032], [5.788, 5.462, 18.576], [1.226, 2.726, 16.178], [7.533, 0.631, 17.024], [2.161, 5.948, 14.643]]}, "structure_after_r2SCAN": {"cell_angstrom": [10.5, 10.5, 30.0], "elements": "O Si O Si O O O Si Si Si Si O O O O O O O Si O O O O O O O O Si Si O O O Si Si Si Si O O O O O Si O Si Si O O Si O O O Si Si Si O O Si O O O O O O O O O O Si Si O O Si O O O Hf Hf O O O O Hf Hf O O Hf O O O Hf Hf O Hf O O O O O O Hf Hf Hf O Hf Hf O O O O O O O O O Hf Hf Hf O O O O Hf Hf O O O Hf O O Hf O Hf Hf O Hf O O O O Hf O O O O Ta O Ta O O O O O Ta O O O O Ta Ca Ca O Ta O Ta O O O O O", "tags": "0001110010001000011100110010001011000011000011100001111111001111101111101221112211222212211111211122221112111111111222212222221111212121221222221111111111111111111111111", "positions_angstrom": [[5.39, 8.342, 6.029], [2.246, 3.444, 6.113], [2.34, 6.485, 8.097], [0.719, 8.769, 11.331], [8.997, 5.444, 10.754], [6.528, 0.876, 14.64], [1.194, 2.421, 5.396], [0.856, 8.887, 6.612], [7.891, 4.402, 10.256], [4.861, 2.137, 6.728], [2.404, 6.354, 6.468], [0.125, 1.775, 7.721], [9.914, 8.955, 10.383], [1.341, 10.381, 6.174], [5.27, 7.155, 8.345], [6.27, 3.005, 6.74], [5.158, 4.375, 8.588], [4.277, 2.998, 10.804], [0.426, 0.702, 13.193], [3.642, 8.105, 12.856], [3.773, 2.955, 5.821], [7.704, 4.504, 8.624], [4.316, 2.716, 16.201], [5.898, 6.833, 12.682], [3.962, 6.274, 6.099], [1.108, 8.76, 8.209], [2.03, 8.309, 10.43], [6.443, 4.4, 7.592], [5.823, 9.786, 6.643], [7.312, 9.922, 6.054], [8.06, 0.217, 10.607], [1.628, 7.661, 5.873], [6.182, 5.216, 12.654], [7.447, 1.682, 10.772], [0.986, 2.712, 8.701], [5.941, 8.342, 9.2], [6.418, 5.698, 6.6], [5.719, 9.681, 8.272], [1.038, 10.123, 12.111], [0.656, 7.585, 12.475], [4.353, 1.982, 8.279], [0.433, 1.247, 6.217], [5.031, 0.62, 6.169], [8.786, 10.09, 6.607], [4.1, 3.001, 12.412], [5.184, 8.367, 10.631], [5.724, 9.649, 12.819], [1.553, 7.498, 9.111], [9.752, 8.802, 6.344], [9.444, 0.815, 5.755], [1.853, 4.984, 5.778], [1.278, 2.958, 11.618], [0.021, 5.143, 10.358], [5.15, 8.226, 12.252], [9.497, 0.177, 13.758], [2.527, 3.045, 12.635], [5.832, 0.727, 13.206], [6.395, 2.118, 9.628], [0.121, 3.906, 9.348], [8.699, 10.322, 8.222], [7.546, 8.304, 9.485], [6.568, 4.789, 11.12], [6.764, 3.775, 16.511], [0.436, 6.518, 9.685], [1.61, 2.217, 10.149], [2.088, 3.343, 7.712], [0.912, 4.556, 11.56], [8.601, 9.545, 9.65], [5.007, 2.924, 9.394], [8.454, 2.937, 10.718], [6.719, 1.617, 12.194], [5.295, 6.881, 6.743], [4.134, 8.581, 19.241], [7.77, 0.971, 24.521], [7.442, 9.721, 22.708], [10.032, 6.086, 20.301], [7.668, 4.731, 18.312], [3.241, 6.145, 20.051], [10.21, 0.976, 24.47], [4.913, 9.728, 22.511], [7.243, 4.768, 13.777], [10.328, 2.165, 17.095], [1.079, 4.471, 22.996], [2.519, 4.47, 24.523], [4.96, 7.976, 24.47], [8.915, 6.222, 24.096], [8.587, 6.648, 18.996], [7.77, 4.471, 24.525], [2.192, 2.721, 22.709], [10.308, 2.758, 20.324], [6.263, 9.734, 19.841], [0.968, 3.218, 18.692], [5.93, 1.923, 17.163], [6.415, 0.94, 20.955], [2.52, 0.97, 24.522], [9.669, 1.374, 19.039], [8.262, 9.558, 19.758], [9.33, 4.01, 17.238], [7.442, 2.723, 22.709], [3.664, 6.221, 24.098], [3.665, 9.72, 24.096], [6.329, 4.473, 22.998], [1.698, 0.668, 17.171], [5.237, 6.272, 20.304], [10.109, 10.003, 20.264], [2.192, 9.721, 22.708], [3.612, 3.289, 19.787], [0.843, 9.388, 18.828], [10.019, 8.074, 16.979], [9.857, 5.193, 14.8], [8.97, 4.311, 20.016], [6.036, 4.502, 20.885], [1.611, 0.897, 14.252], [7.806, 6.012, 16.483], [5.404, 2.557, 20.303], [1.078, 0.972, 22.997], [8.916, 2.722, 24.098], [10.21, 4.477, 24.467], [10.164, 2.728, 22.512], [6.223, 7.931, 20.839], [7.77, 7.971, 24.522], [1.079, 7.972, 22.994], [8.915, 9.721, 24.097], [2.519, 7.97, 24.521], [10.163, 9.731, 22.511], [10.163, 6.23, 22.511], [2.193, 7.834, 19.333], [4.204, 10.42, 16.256], [0.764, 1.023, 20.946], [8.046, 7.781, 17.248], [2.192, 6.22, 22.708], [2.73, 1.584, 15.741], [6.329, 7.972, 22.997], [5.209, 0.906, 18.806], [6.328, 0.971, 22.996], [7.905, 8.994, 15.582], [7.442, 6.221, 22.71], [10.21, 7.976, 24.467], [0.96, 4.53, 20.853], [3.664, 2.72, 24.098], [4.914, 2.727, 22.514], [4.96, 4.476, 24.469], [4.96, 0.973, 24.469], [4.913, 6.23, 22.513], [0.86, 9.394, 16.825], [1.469, 8.824, 15.056], [2.062, 7.62, 13.768], [2.494, 8.249, 17.355], [4.449, 1.596, 13.197], [4.791, 7.476, 16.066], [0.674, 7.956, 20.817], [6.615, 3.03, 18.813], [8.408, 4.273, 15.291], [9.013, 2.431, 15.284], [0.154, 2.072, 12.352], [0.956, 6.189, 18.844], [6.345, 8.879, 17.916], [4.475, 8.829, 17.194], [4.859, 5.146, 16.309], [0.938, 5.286, 16.323], [2.934, 4.954, 17.522], [8.279, 0.276, 15.301], [9.962, 10.684, 16.394], [2.355, 4.506, 19.181], [4.828, 4.334, 12.999], [5.901, 5.821, 18.494], [1.323, 2.987, 16.059], [7.611, 0.926, 16.975], [2.289, 6.087, 14.622]]}, "run_times": ["melt and quench of 2 cells with the learned potential PET-MAD, 64 runs (169 atoms): 2,121 to 4,996 s each on 4 vCPUs (AMD EPYC, Intel Xeon).", "r²SCAN relaxation, 128 runs (169 atoms): 104 to 1,045 s each on 16 vCPUs (AMD EPYC, Intel Xeon).", "HSE06 single point, 4 runs (169 atoms): 406 to 755 s each on 16 vCPUs (AMD EPYC)."]}